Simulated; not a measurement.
{"formula": "SrTiSi3O9", "space_group": "P-6c2", "property": "band gap under pressure", "method": {"name": "r²SCAN, from cells of slightly less and more volume with the shape and atoms relaxed, at 0 K", "program": "dft", "known_error": "In our tests of r²SCAN on nine mostly stiff crystals without moments, the gap's dE/d ln V was on average 1.0 eV from the measured one and its dE/dP 7 meV per GPa, though a soft crystal's error per GPa can be many times that."}, "notes": ["The remaining notes are on the crystal's structure and ground state.", "In a wide-gap oxide of Ti, V, Nb, Ta, Mo or W, the gap in r²SCAN is typically 0 to 15% below the measured edge of absorption, by our tests."], "values": {"gap_slope_with_pressure_meV_per_GPa": 32.0, "gap_slope_with_log_volume_eV": -3.87, "least_direct_gap_slope_with_log_volume_eV": -4.15, "hydrostatic_bulk_modulus_GPa": 121}, "structure": {"cell": {"a": 6.515, "c": 9.82}, "sites": [["Sr", "2a", 0, 0, 0], ["Ti", "2c", "1/3", "2/3", 0], ["Si", "6k", 0.4383, 0.0429, 0.25], ["O", "6k", 0.4104, 0.2791, 0.25], ["O", "12l", 0.0978, 0.4086, 0.1124]], "relaxed_in": "r²SCAN", "starting_structure": "a guess, made by putting other elements into a known structure and scaling its cell"}, "ground_state": {"method": "r²SCAN", "program": "dft", "energy_above_hull_meV_per_atom": 8, "band_gap_eV": 3.67, "magnetic_order": "none"}, "notes_on_the_results": {"notes": ["With 2% less and more volume (steps of 0.02 in ln V), and the shape and atoms relaxed, the pressure changes by +2.54 and −2.30 GPa, which is a bulk modulus of 121 GPa. Each 1% of volume changes a by 0.40% and c by 0.21%.", "The r²SCAN gap changes by +78 meV when squeezed and by −77 meV when stretched, so dE/d ln V is −3.87 eV and dE/dP is 32.0 meV per GPa.", "The least direct gap changes by +83 meV when squeezed and by −83 meV when stretched, so its dE/d ln V is −4.15 eV and its dE/dP is 34.3 meV per GPa."]}, "run_times": {"this_property": ["r²SCAN relaxation in a fixed cell, 5 runs (28 atoms, 144 k-points): from 15 s (1 step) to 27 s (5 steps) on 16 vCPUs (AMD EPYC), summing to 1.8 min.", "r²SCAN single point with band energies, 3 runs (28 atoms, 48 k-points, bands at 34 k-points): 13 to 15 s each on 16 vCPUs, summing to 42 s.", "Together these used 40 vCPU-minutes."]}}